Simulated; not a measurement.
{"formula": "BeZnSn2As4", "space_group": "I-4", "property": "point defect", "of": {"defect": "C on As's site"}, "method": {"name": "HSE06 supercell at one k-point, with the atoms held where r²SCAN left them after a search in PBEsol, and corrected for its size", "program": "VASP 6.6.1, with our DFT code for the band gap and the permittivities, and pydefect 0.10.1 for the correction", "known_error": "Only two deep acceptors' levels were checked, which were 0.06 and 0.13 eV deeper than measured."}, "notes": ["Charges from +1 to −1 were calculated, in a supercell of 48 atoms whose images lie 10.7 Å apart. There, at one mean-value k-point, away from Γ, VASP relaxed seven defect structures with PBEsol, and then, with r²SCAN, the best at each charge that the defect held. A relaxation stops, often at its first step in the second functional, once it is predicted to gain under 4 meV more in the first or 8 meV in the second, and that gain is counted. One that runs out of steps may have up to 50 meV left. The size correction (after Kumagai and Oba) uses a static permittivity of 14.3 to 14.4 by axis.", "Only the nearest neighbours are listed, so longer bonds may be left out.", "A shallow level's depth isn't the hybrid's own, since the model takes its mass and permittivity from the study in r²SCAN.", "The remaining notes are on the crystal's structure and ground state.", "With spin–orbit coupling a gap in r²SCAN is usually too narrow, so it needn't be nearer the real one than the gap without."], "caution": "Some of these results are doubtful; see the notes after them.", "values": {"host_band_gap_eV": 1.15, "stable_charges": [0, -1], "transition_levels": [{"charges": "0/-1", "above_valence_band_eV": 0.03, "below_conduction_band_eV": 1.12, "kind": "shallow acceptor"}]}, "structure": {"cell": {"a": 5.73, "c": 11.554}, "sites": [["Be", "2a", 0, 0, 0], ["Zn", "2c", 0, 0.5, 0.25], ["Sn", "2b", 0, 0, 0.5], ["Sn", "2d", 0, 0.5, 0.75], ["As", "8g", 0.2119, 0.2362, 0.1197]], "relaxed_in": "r²SCAN", "starting_structure": "a calculated one from the Open Quantum Materials Database"}, "ground_state": {"method": "r²SCAN", "program": "our DFT code", "energy_above_hull_meV_per_atom": 5, "magnetic_order": "none"}, "notes_on_the_results": {"notes": ["VASP then ran HSE06 on two of the defect's structures and on the perfect cell, with the atoms held. Those are the states that were stable in r²SCAN or might become so, and the hybrid hasn't tested any other charge. The valence-band top is the perfect cell's highest level, moved by r²SCAN's step from its k-point to the true top, and the gap of 1.2 eV is HSE06's by our DFT code. These values leave out spin–orbit coupling, which narrows the ground state's gap by 0.11 eV.", "As the Fermi level rises through the gap, the defect's charge goes from 0 to −1. (0/−1) is shallow: no deeper state of its hole was found, and a hydrogen-like model with a calculated band mass of 0.39 free-electron masses binds it by roughly 0.026 eV. No positive state was found to be stable in the gap.", "Counting from the valence-band top, the study from r²SCAN's energies, in the same gap, has (0/−1) shallow, about 0.026 eV from the valence-band top by a hydrogen-like model.", "At a charge of −1, it has 1 Be at 1.82 Å, 1 Zn at 2.06 Å and 2 Sn at 2.21 Å, where As had 1 Be at 2.28 Å, 1 Zn at 2.45 Å and 2 Sn at 2.62 Å.", "In HSE06 some of the charge is in a band at a charge of 0, so that state is left out.", "These further numbers aren't settled. A state at a charge of 0 isn't counted, since some of the charge is in a band. If it is counted, then by HSE06's own states, at 0 and −1, (0/−1) lies 0.18 eV inside the valence band. The energy of so spread a hole depends on the cell. At its one k-point, the perfect crystal's highest filled level lies 0.49 eV below the valence-band top, and the hole gains up to 0.11 eV by exchange with itself.", "The remaining notes are on the crystal's structure and ground state.", "At its size, the gap in r²SCAN is typically 20 to 40% too narrow, by our tests, and can be under half the real one."]}, "run_times": {"this_property": ["Our DFT code, r²SCAN single point (8 atoms, 4×4×4 k-mesh): 10 s on 4 vCPUs (Intel Xeon Platinum 8488C).", "Our DFT code, HSE06 single point with band energies (8 atoms, 75 k-points, bands at 2 k-points): 56 s on 16 vCPUs (AMD EPYC).", "Our DFT code, r²SCAN single point with band energies (8 atoms, 5×5×5 k-mesh, bands at 4 k-points): 11 s on 4 vCPUs (Intel Xeon Platinum 8488C).", "Our DFT code, r²SCAN DFPT Γ-point phonons, permittivity and Born charges with their ground state (8 atoms, 200 k-points, further k-points of its own for the field's response): 5.3 min on 4 vCPUs (Intel Xeon 6975P-C).", "pydefect, finite-size charge corrections, 7 runs: 2 to 3 s each on 4 vCPUs, summing to 17 s.", "Its runs, timed or not, include those on the perfect crystal, and the semilocal search for the defect's structures."]}}